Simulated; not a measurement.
{"formula": "CuGaS2", "space_group": "I-42d", "property": "point defect", "of": {"defect": "interstitial S"}, "method": {"name": "r²SCAN supercell at one k-point, searched from several starting structures in PBEsol, corrected for its size, and set against HSE06's band edges", "program": "VASP 6.6.1, with our DFT code for the band edges and the permittivity, and pydefect 0.10.1 for the correction", "known_error": "This sort of defect wasn't checked systematically, but donors' levels deeper than 0.1 eV were 0.4 eV from measured ones on average, and anion vacancies' 0.6 eV; formation energies were 0.5 eV off for Schottky and Frenkel pairs, nearly all in halides, and a like calculation of neutral oxygen vacancies was 0.8 eV off."}, "notes": ["Charges from +2 to −2 were calculated, in a supercell of 48 atoms whose images lie 9.9 Å apart. There, at one mean-value k-point, away from Γ, VASP relaxed 16 defect structures with PBEsol, and then, with r²SCAN, the best at each charge that the defect held. A relaxation stops, often at its first step in the second functional, once it is predicted to gain under 4 meV more in the first or 8 meV in the second, and that gain is counted. One that runs out of steps may have up to 50 meV left. The size correction (after Kumagai and Oba) uses a static permittivity of 9.5 to 10.2 by axis.", "The remaining notes are on the crystal's structure and ground state.", "r²SCAN puts Cu's and Ag's filled d levels too high, so such a compound's gap is typically 0.6 to 1.1 eV too narrow, and can close."], "caution": "Some of these results are doubtful; see the notes after them.", "structure": {"cell": {"a": 5.319, "c": 10.511}, "sites": [["Cu", "4a", 0, 0, 0], ["Ga", "4b", 0, 0, 0.5], ["S", "8d", 0.25, 0.25, 0.125]], "relaxed_in": "r²SCAN", "starting_structure": "a measured one from the Crystallography Open Database"}, "values": {"host_band_gap_eV": 2.15, "stable_charges": [0], "transition_levels": [], "formation_energy_with_fermi_level_at_valence_band_top_eV": {"+2": 3.21, "+1": 2.58, "0": 2.36, "-1": 5.14, "-2": 6.83}, "formation_energy_with_fermi_level_in_mid_gap_eV": 2.36, "growth_for_these_energies": {"favours_the_defect": "most", "chemical_potentials_from_elements_at_0_K_eV": {"S": 0.0}, "in_equilibrium_with": ["elemental S"]}, "opposite_growth": {"chemical_potentials_from_elements_at_0_K_eV": {"S": -1.25}, "in_equilibrium_with": ["solid Cu₃Ga from the Materials Project", "solid GaS from the Materials Project"], "adds_to_formation_energy_eV": 1.25}}, "ground_state": {"method": "r²SCAN", "program": "our DFT code", "energy_above_hull_meV_per_atom": 0, "magnetic_order": "none"}, "notes_on_the_results": {"notes": ["Aligned by the mean electrostatic potential, HSE06's valence-band top lies 0.71 eV below r²SCAN's, and its conduction-band bottom 0.18 eV above r²SCAN's, whose gap is 1.25 eV with the supercell's settings. Unless it is said below, a deep level stays put while those edges move, so its depth changes by that edge's shift.", "The defect is neutral at every Fermi level, with no level in the gap. No positive state was found to be stable in the gap (though the crossing (+1/0) lies only 0.22 eV inside the valence band). No negative state was found to be stable in the gap (though the crossing (0/−2) lies only 0.09 eV inside the conduction band).", "At a charge of 0, it has 1 S at 2.04 Å, 1 Cu at 2.23 Å and 1 Ga at 2.24 Å, and one S atom has moved 1.1 Å away from it.", "At a charge of −2 it or the atoms near it can rearrange, but the best such structure that was found misses being stable by 0.18 eV where it comes nearest: it has 1 Cu at 2.23 Å and 2 Ga at 2.25 Å, and 2 S atoms have moved 0.8 Å away from it.", "These further numbers aren't settled. At a charge of −1 the search for a trapped hole found one that is bound by 1.36 eV, but only 23% of it lies on its leading atom. The distortion that traps the hole costs 0.46 eV, so that its light would peak at 0.32 eV.", "At a charge of +2 and +1, where it isn't stable, the last carriers may be the band's own, which only so small a cell holds near the defect. Only its likeliest places were calculated, so a lower one may have been missed. Only the nearest neighbours are listed, so longer bonds may be left out."]}, "run_times": {"this_property": ["Our DFT code, r²SCAN single point (8 atoms, 75 k-points): 6 s on 4 vCPUs (AMD EPYC).", "Our DFT code, HSE06 single point (8 atoms, 5×5×5 k-mesh): 29 s on 16 vCPUs (AMD EPYC).", "Our DFT code, r²SCAN single point with band energies (8 atoms, 147 k-points, bands at 4 k-points): 5 s on 4 vCPUs (AMD EPYC).", "Our DFT code, r²SCAN DFPT Γ-point phonons, permittivity and Born charges with their ground state (8 atoms, 147 k-points, 147-point k-mesh for the density and further k-points of its own for the field's response): 31 s on 16 vCPUs (AMD EPYC).", "pydefect, finite-size charge corrections, 20 runs: 2 to 4 s each on 4 vCPUs, summing to 44 s.", "Its runs, timed or not, include those on the perfect crystal, and any on an element, but not those behind its hull of competing phases."]}}